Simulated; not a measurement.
{"formula": "CrAu6In", "space_group": "P4/mmm", "property": "magnetic ground state among collinear orders", "method": {"name": "r²SCAN", "program": "dft", "known_error": "On metals of V to Ni other than oxides and halides in our tests, it told rightly whether a magnet has a net moment or is an antiferromagnet in 82 of 96, made strong magnets' net moments 14% too large on average, and gave moments to 13 of 22 that have no magnetic order. Its competing phases and elements may have used any of our builds. Put on one zero, their energies agreed within 0.13 meV per atom in nine of ten, but about one magnetic run in fifty ended in another state."}, "notes": ["The moments are spins alone, and a site's is that within a sphere whose radius is about 0.4 of its atom's shortest bond.", "A label such as Au1 counts that element's sites, in the structure's order.", "The values with spin–orbit coupling rest on a further run, with no atom moved and the spins started along c. All the others leave it out.", "r²SCAN puts the magnetic metals Cr, Fe and Co too low in energy beside many of their compounds, so one that has been made can seem unstable, most of all where that element is among its competing phases.", "Plain r²SCAN's moments in the antiferromagnetic metals that we tested were about right where the measured ones are large, but 1 to 2 μB too high where those are about 2 μB or less. Plain r²SCAN also gives moments, small or large, to many metals that have no magnetic order."], "caution": "Some of these results are doubtful; see the notes after them.", "values": {"magnetic_order": "antiferromagnetic", "kind_of_order_is_decided_in_this_method": true, "net_moment_μB_per_formula_unit": 0.0, "site_moments_μB": {"Cr": [3.87, -3.87], "Au1": [0.08, -0.08], "Au3": [0.04, -0.04]}, "with_spin_orbit": {"sizes_of_spin_moments_μB": {"Cr": 3.86}}, "without_it_on_the_same_k_points": {"sizes_of_spin_moments_μB": {"Cr": 3.87}}, "list_of_orders": [{"order": "the ground state's order (spins opposed in none of the Cr–Cr pairs at 4.15 Å and all at 8.26 Å)", "energy_meV_per_magnetic_atom": -43}, {"order": "spins opposed in all of the Cr–Cr pairs at 4.15 Å and none at 8.26 Å", "energy_meV_per_magnetic_atom": -24}, {"order": "parallel spins", "energy_meV_per_magnetic_atom": 0}, {"order": "spins opposed in all of the Cr–Cr pairs at 4.15 Å and all at 8.26 Å", "energy_meV_per_magnetic_atom": 1.5}]}, "structure": {"cell": {"a": 4.148, "c": 8.26}, "sites": [["Cr", "1a", 0, 0, 0], ["Au", "1c", 0.5, 0.5, 0], ["Au", "1d", 0.5, 0.5, 0.5], ["Au", "4i", 0, 0.5, 0.2423], ["In", "1b", 0, 0, 0.5]], "relaxed_in": "r²SCAN", "starting_structure": "a calculated one from the Alexandria database"}, "ground_state": {"method": "r²SCAN", "program": "dft", "energy_above_hull_meV_per_atom": 31}, "notes_on_the_results": {"notes": ["By their coarse meshes of k-points, the list's energies can be several meV off.", "Spins are parallel out to 5.87 Å, and opposed in all of the Cr–Cr pairs at 8.26 Å and in none at 8.30 Å. The spins form alternating (001) layers, 8.3 Å apart.", "This is the lowest state found from six collinear starts. The list's distances and energies, per Cr, are from rougher runs with fewer k-points, on the structure relaxed from parallel spins. With the full k-points, and relaxed only where that promised a gain, this state lies 52 meV per Cr below parallel spins. Relaxing this order promised next to no gain, so its structure is the one to which the parallel start relaxed. The list leaves out further states, from +19.8 up."]}}